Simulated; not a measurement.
{"formula": "Cs2ZrI2Br4", "space_group": "I4/mmm", "property": "orbital make-up of the electronic states", "method": {"name": "r²SCAN+rVV10, with Löwdin's projections of the states", "program": "our DFT code", "known_error": "In our tests on 61 crystals, our DFT code and VASP agreed within 0.05 eV on a centre and 1 point on a share nine times in ten, but another choice of orbitals often changes a share by 10 to 60% of itself, and typically moves a centre by 0.1 eV, or by 0.3 for an early metal's d and 0.7 for a metal's p."}, "notes": ["Our DFT code projects the states on free atoms' orbitals, made orthogonal by Löwdin's method, and our own script averages over energy, so counts and shares are approximate.", "A shell's centre is the mean energy of the middle 80% of its filled states, over all its element's atoms, and its marks are the means around their 10% and 90% points. Its count includes its share of the bonds, so a formally empty shell has one too.", "Energies are from the valence-band top, and states are counted down to −17 eV. A shell may have gaps between its marks, so its centre is a mean and needn't be a level. Weight in a distant band can pull a mark far out, and the centre too.", "The shares of the highest filled and the lowest empty state are means over any states that are degenerate with them. Those within 0.3 eV can differ, since a flatter band nearby can outweigh that state.", "The rest of the states lies in shells that aren't named, such as most elements' outer s, or in no orbital, as between the atoms. Most metals' empty p shells aren't projected on, so their neighbours' counts and shares take in part of that weight.", "The empty d shell of Cs isn't projected on, so the other atoms' shares take in part of that weight.", "These states are calculated without spin–orbit coupling, which would split Br 4p, Cs 5p and I 5p.", "The remaining notes are on the crystal's structure and ground state.", "The gap of a halide in r²SCAN+rVV10 is typically 25 to 35% too narrow, by our tests.", "With spin–orbit coupling a gap in r²SCAN+rVV10 is usually too narrow, so it needn't be nearer the real one than the gap without."], "values": {"filled_shells": {"Cs 5p": {"electrons_per_atom": 6.0, "centre_eV": -7.08, "lower_mark_eV": -7.1, "upper_mark_eV": -7.0}, "Zr 4d": {"electrons_per_atom": 2.5, "centre_eV": null, "lower_mark_eV": null, "upper_mark_eV": -1.7}, "I 5p": {"electrons_per_atom": 5.4, "centre_eV": -1.09, "lower_mark_eV": -2.5, "upper_mark_eV": -0.3}, "Br 4p": {"electrons_per_atom": 5.5, "centre_eV": -1.87, "lower_mark_eV": -3.0, "upper_mark_eV": -0.6}}, "shares_within_0.3_eV_of_the_valence_band_top_percent": {"I 5p": 63, "Br 4p": 36, "the rest": 1}, "shares_within_0.3_eV_of_the_conduction_band_bottom_percent": {"Zr 4d": 79, "Br 4p": 10, "I 5p": 5, "the rest": 5}, "shares_of_the_highest_filled_state_percent": {"I 5p": 65, "Br 4p": 35, "the rest": 1}, "shares_of_the_lowest_empty_state_percent": {"Zr 4d": 83, "Br 4p": 7, "I 5p": 3, "the rest": 7}}, "structure": {"cell": {"a": 7.865, "c": 11.05}, "sites": [["Cs", "4d", 0, 0.5, 0.25], ["Zr", "2a", 0, 0, 0], ["I", "4e", 0, 0, 0.2602], ["Br", "8h", 0.2362, 0.2362, 0]], "relaxed_in": "r²SCAN+rVV10", "starting_structure": "a calculated one from the Alexandria database"}, "ground_state": {"method": "r²SCAN+rVV10", "program": "our DFT code", "energy_above_hull_meV_per_atom": 7, "magnetic_order": "none"}, "notes_on_the_results": {"notes": ["Part of Zr 4d lies far down, among the s bands, which pull its lower mark down to −9.1 eV, and can pull its centre too, which comes out at −2.73 eV, so neither is given as a value.", "The highest energy at which Cs 5p holds most of the states is −6.99 eV, and the next band begins 3.20 eV above that."]}, "run_times": {"this_property": ["Our DFT code, r²SCAN+rVV10 single point with density of states (9 atoms, 5×5×5 k-mesh, 10×10×10 k-mesh for the density of states): 13 s on 16 vCPUs (AMD EPYC)."]}}